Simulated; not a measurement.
{"formula": "Sr2In2O5", "space_group": "Ima2", "property": "point defect", "of": {"defect": "N on O's site", "site": ["O", "4b", 0.25, 0.6178, 0.3858]}, "method": {"name": "HSE06 supercell at one k-point, with the atoms held where r²SCAN left them after a search in PBEsol, and corrected for its size", "program": "VASP 6.6.1, with our DFT code for the band gap and the permittivities, and pydefect 0.10.1 for the correction", "known_error": "Only two deep acceptors' levels were checked, which were 0.06 and 0.13 eV deeper than measured."}, "notes": ["Only the nearest neighbours are listed, so longer bonds may be left out.", "The remaining notes are on the crystal's structure and ground state.", "The gap of an oxide of Zn, Cd, In or tetravalent Sn in r²SCAN is often half the real one."], "values": {"host_band_gap_eV": 2.3, "stable_charges": [0, -1], "transition_levels": [{"charges": "0/-1", "above_valence_band_eV": 0.91, "below_conduction_band_eV": 1.4}]}, "structure": {"cell": {"a": 15.862, "b": 6.066, "c": 5.837}, "sites": [["Sr", "8c", 0.107, 0.025, 0], ["In", "4a", 0, 0, 0.4866], ["In", "4b", 0.25, 0.5634, 0.028], ["O", "4b", 0.25, 0.6178, 0.3858], ["O", "8c", 0.0161, 0.7442, 0.2403], ["O", "8c", 0.1385, 0.0782, 0.4436]], "relaxed_in": "r²SCAN", "starting_structure": "a measured one from the Crystallography Open Database"}, "ground_state": {"method": "r²SCAN", "program": "our DFT code", "energy_above_hull_meV_per_atom": 46, "magnetic_order": "none"}, "notes_on_the_results": {"notes": ["Charges from +3 to −1 were calculated, in a supercell of 90 atoms whose images lie 12.2 Å apart. There, at one mean-value k-point, away from Γ, VASP relaxed 16 defect structures with PBEsol, and then, with r²SCAN, the best at each charge that the defect held. A relaxation stops, often at its first step in the second functional, once it is predicted to gain under 4 meV more in the first or 8 meV in the second, and that gain is counted. One that runs out of steps may have up to 50 meV left. The size correction (after Kumagai and Oba) uses a static permittivity of 11.4 to 15.8 by axis. Of three sites it is on the one that is lowest at a charge of −1, by 0.44 and 0.90 eV in PBEsol. Its other charges were started only there, and on another site its levels may differ.", "VASP then ran HSE06 on two of the defect's structures and on the perfect cell, with the atoms held. Those are the states that were stable in r²SCAN or might become so, and the hybrid hasn't tested any other charge. The valence-band top is the perfect cell's highest level, moved by r²SCAN's step from its k-point to the true top, and the gap of 2.3 eV is HSE06's by our DFT code.", "As the Fermi level rises through the gap, the defect's charge goes from 0 to −1. (0/−1) lies 0.91 eV above the valence-band top and 1.40 eV below the conduction-band bottom. No positive state was found to be stable in the gap.", "Counting from the valence-band top, the study from r²SCAN's energies, in the same gap, has (0/−1) at 0.91 eV.", "At a charge of −1, it has 2 In at 2.08 Å and 2 Sr at 2.47 Å, where O had 2 In at 2.11 Å and 2 Sr at 2.52 Å. At a charge of 0, with one unpaired electron and 83% of the atoms' spin on one N, it has 2 In at 2.16 Å and 2 Sr at 2.57 Å, where O had 2 In at 2.11 Å and 2 Sr at 2.52 Å."]}, "run_times": {"this_property": ["Our DFT code, r²SCAN single point (18 atoms, 32 k-points): 14 s on 4 vCPUs (Intel Xeon 6975P-C).", "Our DFT code, HSE06 single point (18 atoms, 64 k-points): 2.0 min on 16 vCPUs (AMD EPYC).", "Our DFT code, r²SCAN single point with band energies (18 atoms, 64 k-points, bands at 4 k-points): 25 s on 4 vCPUs (Intel Xeon).", "Our DFT code, r²SCAN DFPT Γ-point phonons, permittivity and Born charges with their ground state (18 atoms, 120 k-points, further k-points of its own for the field's response): 1.8 min on 16 vCPUs (AMD EPYC).", "pydefect, finite-size charge corrections, 18 runs: 2 to 4 s each on 4 vCPUs, summing to 44 s.", "Its runs, timed or not, include those on the perfect crystal, and the semilocal search for the defect's structures."]}}